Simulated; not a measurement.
{"formula": "SrCaCuGe2Si", "space_group": "Fmmm", "property": "relaxed structure and formation energy", "method": {"name": "r²SCAN", "program": "dft", "known_error": "On alloys and other crystals with few anions or none in our tests, it missed measured formation enthalpies by 0.05 eV per atom and volumes by 1.5% on average. Its competing phases and elements may have used any of our builds. Put on one zero, their energies agreed within 0.13 meV per atom in nine of ten, but about one magnetic run in fifty ended in another state."}, "notes": ["A learned potential took the relaxation's first steps, and DFT finished it. No distortion of lower symmetry was looked for, except any that an order of spins or orbitals brings, so the crystal may be unstable against one.", "The hull is built from a list of measured and predicted phases of these elements, in the same method. Most of those were relaxed by a learned potential and then loosely by DFT, which in a few left the potential's cell as it was.", "In our tests the cohesive energies of 22 transition metals missed by 0.4 eV per atom on average, and a compound carries its elements' errors in proportion.", "The states at the Fermi level are averaged over about 0.1 eV.", "Our list of phases has no other structure of this formula, so none was compared."], "values": {"formation_energy_eV_per_atom": -0.569, "energy_above_hull_meV_per_atom": 27, "cohesive_energy_eV_per_atom": 3.94, "band_gap_eV": 0.0, "states_at_fermi_level_per_eV_per_atom": 0.15, "unenhanced_sommerfeld_coefficient_mJ_per_K2_per_mol_of_atoms": 0.35, "density_g_per_cm3": 4.53, "volume_Å3_per_atom": 22.29, "magnetic_order": "none", "dimensions_of_bonding": 3, "is_polar": false, "nearest_neighbours_Å": {"Cu–Si": 2.33, "Cu–Ge": 2.36, "Ca–Si": 3.26, "Sr–Cu": 3.26}, "neighbours": {"Sr": "4 Cu at 3.26 Å, 4 Ge at 3.28 Å and 4 Si at 3.28 Å", "Ca": "2 Si at 3.26 Å, 8 Ge (4 at 3.28 and 4 at 3.30 Å) and 2 Cu at 3.38 Å", "Cu": "1 Si at 2.33 Å, 2 Ge at 2.36 Å, 4 Sr at 3.26 Å and 2 Ca at 3.38 Å", "Ge": "1 Cu at 2.36 Å, 1 Si at 2.42 Å, 1 Ge at 2.44 Å, 2 Sr at 3.28 Å and 4 Ca (2 at 3.28 and 2 at 3.30 Å)", "Si": "1 Cu at 2.33 Å, 2 Ge at 2.42 Å, 2 Ca at 3.26 Å and 4 Sr at 3.28 Å"}, "lowest_mixture_of_other_formulas": [{"formula": "Sr2CuGe3", "space_group": "Fmmm", "share_of_atoms": 0.5, "formation_energy_eV_per_atom": -0.617, "structure_is_from": "Alexandria"}, {"formula": "Ca2CuSi3", "space_group": "Fmmm", "share_of_atoms": 0.333, "formation_energy_eV_per_atom": -0.568, "structure_is_by_analogy": true}, {"formula": "Ca2CuGe3", "space_group": "Fmmm", "share_of_atoms": 0.167, "formation_energy_eV_per_atom": -0.593, "structure_is_from": "Alexandria"}], "energy_above_that_mixture_meV_per_atom": 27}, "structure": {"cell": {"a": 8.247, "b": 9.026, "c": 14.378}, "sites": [["Sr", "8f", 0.25, 0.25, 0.25], ["Ca", "8h", 0, 0.2432, 0], ["Cu", "8i", 0, 0, 0.329], ["Ge", "16n", 0.244, 0, 0.4152], ["Si", "8i", 0, 0, 0.1673]], "relaxed_in": "r²SCAN", "before_relaxation": {"source": "a calculated one from the Open Quantum Materials Database", "space_group": "Fmmm", "cell": {"a": 8.317, "b": 9.021, "c": 14.476}, "sites": [["Sr", "8f", 0.25, 0.25, 0.25], ["Ca", "8h", 0, 0.2422, 0], ["Cu", "8i", 0, 0, 0.3309], ["Ge", "16n", 0.2459, 0, 0.4151], ["Si", "8i", 0, 0, 0.1687]]}}, "notes_on_the_results": {"notes": ["The formation energy is relative to fcc Sr (ferromagnetic in r²SCAN, unlike the real metal; the moments lower that metal by about 8 meV per Sr atom), fcc Ca, fcc Cu, diamond Ge and diamond Si.", "No moments survive from a start with parallel spins.", "Its electrons could fill whole bands, but these overlap the next by at least 1.07 eV."]}, "run_times": {"relaxation_and_ground_state": ["The learned potential PET-MAD, first guess at the structure, which DFT may not use (12 atoms): 14 s on 4 vCPUs (AMD EPYC).", "r²SCAN single point, 3 runs (12 atoms): from 14 s (147 k-points, light settings) to 33 s (147 k-points, spin-polarised, light settings) on 4 vCPUs (Intel Xeon), summing to 63 s.", "r²SCAN single point (12 atoms, 360 k-points): 12 s on 16 vCPUs (Intel Xeon).", "r²SCAN relaxation (12 atoms, 147 k-points, 5 steps): 18 s on 16 vCPUs (Intel Xeon).", "r²SCAN single point with band energies (12 atoms, 189 k-points, bands at 160 k-points): 13 s on 16 vCPUs (AMD EPYC).", "Together these used 17 vCPU-minutes."]}}